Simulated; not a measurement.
{"formula": "Na3MnSn3Se8", "space_group": "R-3m", "property": "magnetic ground state among collinear orders", "method": {"name": "r²SCAN+rVV10", "program": "dft", "known_error": "On metals of V to Ni other than oxides and halides in our tests, it told rightly whether a magnet has a net moment or is an antiferromagnet in 82 of 96, made strong magnets' net moments 14% too large on average, and gave moments to 13 of 22 that have no magnetic order. Its competing phases and elements may have used any of our builds. Put on one zero, their energies agreed within 0.13 meV per atom in nine of ten, but about one magnetic run in fifty ended in another state."}, "notes": ["The moments are spins alone, and a site's is that within a sphere whose radius is about 0.4 of its atom's shortest bond.", "The values with spin–orbit coupling rest on a further run, with no atom moved and the spins started along c. All the others leave it out.", "Plain r²SCAN's moments in the antiferromagnetic metals that we tested were about right where the measured ones are large, but 1 to 2 μB too high where those are about 2 μB or less. Plain r²SCAN also gives moments, small or large, to many metals that have no magnetic order.", "Without a U, r²SCAN+rVV10 can turn an insulating sulfide or selenide with moments into a metal, as r²SCAN did GaV₄S₈ in our tests, though most such metals had no gap in HSE06 either."], "caution": "Some of these results are doubtful; see the notes after them.", "structure": {"cell": {"a": 7.809, "c": 21.134}, "sites": [["Na", "9d", 0.5, 0, 0.5], ["Mn", "3a", 0, 0, 0], ["Sn", "9e", 0.5, 0, 0], ["Se", "6c", 0, 0, 0.2564], ["Se", "18h", 0.1632, 0.8368, 0.0719]], "relaxed_in": "r²SCAN+rVV10", "starting_structure": "a calculated one from the Alexandria database"}, "values": {"magnetic_order": "antiferromagnetic", "kind_of_order_is_decided_in_this_method": false, "net_moment_μB_per_formula_unit": 0.0, "site_moments_μB": {"Mn": [4.23, -4.23]}, "with_spin_orbit": {"sizes_of_spin_moments_μB": {"Mn": 4.23}}, "without_it_on_the_same_k_points": {"sizes_of_spin_moments_μB": {"Mn": 4.23}}, "list_of_orders": [{"order": "parallel spins", "energy_meV_per_magnetic_atom": 0}, {"order": "spins opposed in none of the Mn–Mn pairs at 7.81 Å and all at 8.37 Å", "energy_meV_per_magnetic_atom": 8.0}, {"order": "the ground state's order (spins opposed in 2/3 of the Mn–Mn pairs at 7.81 Å and 2/3 at 8.37 Å)", "energy_meV_per_magnetic_atom": 12.3}, {"order": "spins opposed in 1/3 of the Mn–Mn pairs at 7.81 Å and 1/3 at 8.37 Å", "energy_meV_per_magnetic_atom": 12.4}]}, "ground_state": {"method": "r²SCAN+rVV10", "program": "dft", "energy_above_hull_meV_per_atom": 38}, "notes_on_the_results": {"notes": ["By their coarse meshes of k-points, the list's energies can be several meV off.", "The magnetic order is undecided, since the lowest states are too close to rank with confidence. One of them has a net moment of 4.4 μB per formula unit, and the values are for another. Spins are opposed in 2/3 of the Mn–Mn pairs at 7.81 Å and in 2/3 at 8.36 Å. The spins form alternating (012) layers, 5.7 Å apart. With its spins parallel, the net moment is 4.36 μB per formula unit, which counts the spin outside the spheres too.", "This is the lowest state found from seven collinear starts. The list's distances and energies, per Mn, are from rougher runs with fewer k-points, on the structure relaxed from parallel spins. With the two compared states relaxed and with the full k-points, this state lies 1.5 meV per Mn below parallel spins. The list leaves out further states, from +18.2 up.", "In its magnetic order, a distortion strains the crystal by up to 0.4% and shifts atoms by up to 0.04 Å, which is averaged out in the structure that is given. Before that averaging, Mn has 6 Se (4 at 2.66 and 2 at 2.73 Å)."]}}